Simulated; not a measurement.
{"formula": "Y5Sb3", "space_group": "P6_3/mcm", "property": "magnetic ground state among collinear orders", "method": {"name": "r²SCAN+rVV10", "program": "dft", "known_error": "On metals with no moment on V to Ni or in an f shell in our tests, it told rightly whether a magnet has a net moment or is an antiferromagnet in 4 of 7, gave moments to 7 of 18 that have no magnetic order, and made weak magnets' moments several times too large. Its competing phases and elements may have used one too. Put on one zero, their energies agreed within 0.13 meV per atom in nine of ten, but about one magnetic run in fifty ended in another state."}, "notes": ["The moments are spins alone, and a site's is that within a sphere whose radius is about 0.4 of its atom's shortest bond.", "A label such as Y1 counts that element's sites, in the structure's order.", "The values with spin–orbit coupling rest on a further run, with no atom moved and the spins started along c. All the others leave it out."], "caution": "Some of these results are doubtful; see the notes after them.", "values": {"magnetic_order": "ferromagnetic", "kind_of_order_is_decided_in_this_method": false, "net_moment_μB_per_formula_unit": 1.24, "magnetisation_T": 0.066, "site_moments_μB": {"Y1": 0.26, "Y2": 0.06}, "spin_polarisation_at_fermi_level_percent": -14, "with_spin_orbit": {"sizes_of_spin_moments_μB": {"Y": {"from": 0.07, "to": 0.26}}, "net_spin_moment_μB_per_formula_unit": 1.33}, "without_it_on_the_same_k_points": {"sizes_of_spin_moments_μB": {"Y": {"from": 0.07, "to": 0.26}}, "net_spin_moment_μB_per_formula_unit": 1.33}, "list_of_orders": [{"order": "spins opposed in all of the Y1–Y1 pairs at 5.17 Å", "energy_meV_per_magnetic_atom": -2.1}, {"order": "parallel spins", "energy_meV_per_magnetic_atom": 0}, {"order": "spins opposed in 1/3 of the Y1–Y1 pairs at 5.17 Å", "energy_meV_per_magnetic_atom": 1.4}, {"order": "spins opposed in 2/3 of the Y1–Y1 pairs at 5.17 Å", "energy_meV_per_magnetic_atom": 1.6}]}, "structure": {"cell": {"a": 8.953, "c": 6.298}, "sites": [["Y", "4d", "1/3", "2/3", 0], ["Y", "6g", 0.2485, 0, 0.25], ["Sb", "6g", 0.6125, 0, 0.25]], "relaxed_in": "r²SCAN+rVV10", "starting_structure": "a calculated one from the Materials Project"}, "ground_state": {"method": "r²SCAN+rVV10", "program": "dft", "energy_above_hull_meV_per_atom": 0}, "notes_on_the_results": {"notes": ["By their coarse meshes of k-points, the list's energies can be several meV off.", "The polarisation is averaged over about 0.1 eV, and is negative since it favours the minority spin.", "Learned potentials relaxed some other structures of this formula and put them higher, and DFT didn't calculate them, so one may still be lower.", "The magnetic order is undecided, since the lowest states are too close to rank with confidence. One of them has opposed spins and no net moment, and the values are for another. DFT often gives a metal weak moments that the real one lacks, so this one's may not be real.", "This is the lowest state found from 14 collinear starts. The list's distances and energies, per magnetic atom, are from rougher runs with fewer k-points, on the structure relaxed from parallel spins. With the full k-points, and relaxed only where that promised a gain, the best other state lies 0.9 meV per magnetic atom higher. The list leaves out the state without moments, which lies at +15.4. The atoms that count as magnetic here are 2/5 of the Y."]}}